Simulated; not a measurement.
{"formula": "MnIrGa", "space_group": "P-62m", "property": "orbital make-up of the electronic states", "method": {"name": "r²SCAN, with Löwdin's projections of the states", "program": "our DFT code", "known_error": "In our tests on 61 crystals, our DFT code and VASP agreed within 0.05 eV on a centre and 1 point on a share nine times in ten, but another choice of orbitals often changes a share by 10 to 60% of itself, and typically moves a centre by 0.1 eV, or by 0.3 for an early metal's d and 0.7 for a metal's p."}, "notes": ["Our DFT code projects the states on free atoms' orbitals, made orthogonal by Löwdin's method, and our own script averages over energy, so counts and shares are approximate.", "A shell's centre is the mean energy of the middle 80% of its filled states, over all its element's atoms, and its marks are the means around their 10% and 90% points. Its count includes its share of the bonds, so a formally empty shell has one too.", "Energies are from the Fermi level, and states are counted down to −12 eV, or −17 for Ga 4s and Ga 4p. A shell may have gaps between its marks, so its centre is a mean and needn't be a level. Weight in a distant band can pull a mark far out, and the centre too.", "Densities of states are of both spins, and are converged to about 5%, except beside narrow peaks and in dips. Those at the Fermi level are averaged over about 0.1 eV, so beside a steep edge they take in its tail.", "The rest of the states lies in shells that aren't named, such as most elements' outer s, or in no orbital, as between the atoms. Most metals' empty p shells aren't projected on, so their neighbours' counts and shares take in part of that weight.", "These states are calculated without spin–orbit coupling, which would split Ir 5d.", "The remaining notes are on the crystal's structure and ground state.", "r²SCAN can give a metal moments that are too large, or that the real one lacks, and can choose the wrong order.", "r²SCAN's large moments on Mn made several metals' volumes over 5% too large in our tests."], "structure": {"cell": {"a": 7.208, "c": 2.904}, "sites": [["Mn", "3f", 0.3819, 0, 0], ["Ir", "1a", 0, 0, 0], ["Ir", "2d", "1/3", "2/3", 0.5], ["Ga", "3g", 0.7107, 0, 0.5]], "relaxed_in": "r²SCAN", "starting_structure": "a calculated one from the Alexandria database"}, "values": {"filled_shells": {"Mn 3d": {"electrons_per_atom": 5.5, "centre_eV": -2.94, "lower_mark_eV": -4.8, "upper_mark_eV": -1.1}, "Ir 5d": {"electrons_per_atom": 8.1, "centre_eV": -2.93, "lower_mark_eV": -5.1, "upper_mark_eV": -1.0}, "Ga 4s": {"electrons_per_atom": 1.2, "centre_eV": -7.18, "lower_mark_eV": -9.7, "upper_mark_eV": -2.1}, "Ga 4p": {"electrons_per_atom": 2.4, "centre_eV": -3.95, "lower_mark_eV": -7.6, "upper_mark_eV": -0.6}}, "states_at_the_fermi_level_per_eV_per_atom": 0.4, "mean_states_per_eV_per_atom_in_ranges_from_the_fermi_level": {"−1.5 to 0 eV": 0.71, "−0.3 to 0 eV": 0.51, "0 to 0.3 eV": 0.37, "0 to 1.5 eV": 0.34}, "shares_at_the_fermi_level_percent": {"Mn 3d": 30, "Ir 5d": 27, "Ga 4p": 24, "Ga 4s": 3, "the rest": 16}, "states_at_the_fermi_level_per_eV_per_atom_of_its_element": {"Mn 3d": 0.35, "Ir 5d": 0.33, "Ga 4s": 0.039, "Ga 4p": 0.29}}, "ground_state": {"method": "r²SCAN", "program": "our DFT code", "energy_above_hull_meV_per_atom": 0, "magnetic_order": "antiferromagnetic"}, "notes_on_the_results": {"notes": ["Within 1.5 eV of the Fermi level the density of states, per eV and atom and averaged over about 0.1 eV, is highest (1.10) at the lower end of that range. Within 1.5 eV of the Fermi level it is lowest (0.12) at +0.80 eV."]}, "run_times": {"this_property": ["Our DFT code, r²SCAN single point with density of states (18 atoms, 6×6×6 k-mesh, 1,452-point k-mesh for the density of states, spin-polarised): 3.9 min on 16 vCPUs (Intel Xeon)."]}}